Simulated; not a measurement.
{"formula": "Cs3Am2Cl8", "space_group": "P-1", "property": "Bader charges", "method": {"name": "r²SCAN+rVV10, with Bader's analysis of the density", "program": "our DFT code", "known_error": "In our tests on over 100 crystals, our DFT code's and VASP's mean charges of an element differed by 0.01 e in the median, and by about 0.3 e at most, in perchlorates, where our DFT code's match a calculation with all the electrons."}, "notes": ["A Bader charge is not an oxidation state: in a salt it's usually smaller, and in an alloy it also counts how the atoms share the space.", "Our own script averages the atoms' charges, and gives any maximum of the density on a bond between two like atoms of a non-metal or metalloid to those atoms.", "Electrons between the atoms, as in an electride, count as an atom's unless the density has a maximum there.", "The values leave out spin–orbit coupling.", "The remaining notes are on the crystal's structure and ground state.", "Nearly all the compounds of Am from which the hull is built are copies of like elements' compounds, so a missing competing phase is likelier than usual.", "A partly filled 5f shell has several states in r²SCAN, and a calculation can end in one that is up to 0.1 eV per atom above the lowest, with another gap and another ranking of the magnetic orders. In our tests, r²SCAN's volumes for metals with moments on americium ran from 4 to 15% too large. In our tests against measurement, r²SCAN bound trivalent americium too weakly, by about 0.8 eV for each Am atom, and tetravalent by 0.4. So it can make americium divalent where it really isn't.", "The ground state's moments on americium are the spins alone, without the orbital moments that spin–orbit coupling brings. In trivalent americium, the usual kind, the orbital moment cancels the spin, so americium may really have no moment.", "DFT can miss strong correlation in the 5f bands of americium, so the real states at the Fermi level may be quite different.", "Without a U, r²SCAN+rVV10 can turn an insulating oxide or halide with moments into a metal.", "r²SCAN+rVV10 can give a metal moments that are too large, or that the real one lacks, and can choose the wrong order."], "caution": "The crystal's structure or ground state is in some doubt; see the notes after the results.", "structure": {"cell": {"a": 7.42, "b": 7.174, "c": 9.963, "alpha": 112.42, "beta": 91.63, "gamma": 109.46}, "sites": [["Cs", "1a", 0, 0, 0], ["Cs", "2i", 0.3983, 0.7586, 0.1741], ["Am", "2i", 0.2477, 0.484, 0.6071], ["Cl", "2i", 0.0614, 0.7744, 0.6365], ["Cl", "2i", 0.0864, 0.3504, 0.8158], ["Cl", "2i", 0.4735, 0.2396, 0.4976], ["Cl", "2i", 0.5397, 0.7449, 0.8517]], "relaxed_in": "r²SCAN+rVV10", "starting_structure": "a guess, made by putting other elements into another crystal's structure, with its cell estimated from like compounds, by learned potentials and a fit to DFT's volumes"}, "values": {"mean_charges_e": {"Cs": 0.87, "Am": 1.81, "Cl": -0.78}, "mean_basin_volumes_Å3": {"Cs": 39.3, "Am": 22.2, "Cl": 35.7}}, "ground_state": {"method": "r²SCAN+rVV10", "program": "our DFT code", "energy_above_hull_meV_per_atom": 35, "magnetic_order": "ferromagnetic", "kind_of_order_is_decided_in_this_method": false}, "notes_on_the_results": {"notes": ["The remaining notes are on the crystal's structure and ground state.", "The crystal's relaxation moved far from the starting structure.", "The magnetic order is undecided, since the lowest states are too close to rank with confidence.", "Spin–orbit coupling takes the ground state's density of states at the Fermi level from 0.57 to 0.69 per eV per atom."]}, "run_times": {"this_property": ["Our DFT code, r²SCAN+rVV10 single point with Bader charges (13 atoms, 224 k-points, spin-polarised): 5.4 min on 16 vCPUs (Intel Xeon)."]}}